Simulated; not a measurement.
{"series": "Hf0.5Zr0.5O2 with 2 X on cation sites, in a cell of 32 formula units, as a (111) film at +1% strain", "what_changes": "the element X", "about": "These values are gathered from the members' own records, and the series may have further members that aren't given here. A pair of members is compared in the methods that have both. The methods disagree on it if two put it in opposite orders, each by more than any stated margin, and it's otherwise too close to tell if one is within that margin. Signs are counted likewise. A percentage is null where the mean size is within the margin. Agreement between methods doesn't show that they're right.", "quantities": [{"quantity": "the monoclinic (P2₁/c) phase's energy over that of the polar phase in the film's named orientation, in meV per formula unit"}, {"quantity": "the tetragonal (P4₂/nmc) phase's energy over that of the polar phase in the film's named orientation, in meV per formula unit"}, {"quantity": "the best-oriented polar phase's energy over that of the polar phase in the film's named orientation, in meV per formula unit"}, {"quantity": "the polar phase's gap, in eV", "methods_and_checks": ["DFT, from structures that the learned potential PET-MAD proposed. Each semilocal functional has its own relaxations, and any other method is a single point on those of r²SCAN+rVV10. A film is a bulk cell, strained from its own composition's stress-free polar phase. The gap counts a defect's level. The nearest checks against measurements follow. The HSE06 gap, against a film of Hf0.5Zr0.5O2: 6% too high on 1 value (mark 10%). This met our marks."], "agreement": {"margin": 0.03, "all methods": {"on_each_pair's_order": {"agree": 3, "disagree": 0}}}}, {"quantity": "the barrier to uniform reversal by the tetragonal structure, in meV per formula unit"}, {"quantity": "the barrier to uniform reversal across the cation planes, in meV per formula unit"}, {"quantity": "the barrier on the lowest free path found, in meV per formula unit"}, {"quantity": "the polarisation that reverses by the tetragonal structure, in μC/cm²", "methods_and_checks": ["DFT, from structures that the learned potential PET-MAD proposed. Each semilocal functional has its own relaxations, and any other method is a single point on those of r²SCAN+rVV10. A film is a bulk cell, strained from its own composition's stress-free polar phase. The nearest checks against measurements follow, for r²SCAN+rVV10. The polarisation by the tetragonal route, against spontaneous ones inferred from Y-doped HfO2 films: 12% off on 3 values (mark 20%). This met our marks. That polarisation, against √3 times the remanent one of (111) HfO2 films with Ce, Y or Zr: 2.1 times as large on 5 values (mark 20%); the changes are 46% off; 2 of 2 go the right way. This missed our marks. A remanent value counts only the part of a film that is polar and switches."], "agreement": {"margin": 0.3, "all methods": {"on_each_pair's_order": {"agree": 2, "disagree": 0, "too_close_to_tell": 1}}}}, {"quantity": "the polarisation that reverses across the cation planes, in μC/cm²", "methods_and_checks": ["DFT, from structures that the learned potential PET-MAD proposed. Each semilocal functional has its own relaxations, and any other method is a single point on those of r²SCAN+rVV10. A film is a bulk cell, strained from its own composition's stress-free polar phase. The nearest checks against measurements follow, for r²SCAN+rVV10. The polarisation by the tetragonal route, against spontaneous ones inferred from Y-doped HfO2 films: 12% off on 3 values (mark 20%). This met our marks. That polarisation, against √3 times the remanent one of (111) HfO2 films with Ce, Y or Zr: 2.1 times as large on 5 values (mark 20%); the changes are 46% off; 2 of 2 go the right way. This missed our marks. A remanent value counts only the part of a film that is polar and switches."], "agreement": {"margin": 0.3, "all methods": {"on_each_pair's_order": {"agree": 2, "disagree": 1}}}}]}